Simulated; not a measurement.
{"material": "Pt₂In₃ with Ni on 2 of 8 Pt sites", "family": "alloyed compounds of solder joints and wire bonds", "design": {"compound": "Pt2In3", "pad_additive": "Ni", "pad_percent": 30, "solder_additive": "none", "solder_percent": 40}, "formula": "Pt3NiIn6", "started_from": "a structure of the plain compound from a list of calculated crystals, which a learned potential may have relaxed", "space_group_of_that_start": "P-3m1", "method": "r²SCAN, at 0 K, with the cell and atoms relaxed and without spin–orbit coupling", "check_against_measurements": {"summary": "For plain compounds the change of volume passed its check against diffraction, where differences between two missed by 1.6 percentage points (root mean square, 106 crystals), or 2.1 for those of Fe and Co (19). So did an additive's effect on it in alloys without Fe or Co, missing by 0.8 in 10 series. The heat was compared with calorimetry on 52 crystals, and on 11 additions, whose effects it missed by 3.7 kJ for each mole of atoms, against a bar of 2.5, and the energy above rivals is unchecked.", "properties": {"change of volume": {"bar": "missed, with an error in an additive's effect of 1.01 percentage points in alloys with Fe or Co, the only ones that missed, against a bar of 1 and 1.7 for predicting no change", "least_change_taken_as_resolved": "2.2 percentage points"}, "heat of reaction": {"bar": "missed, with an error in a change of 11 kJ for each mole of atoms, against a bar of 8 and 27 for predicting no change", "least_change_taken_as_resolved": "11.1 kJ/mol of atoms"}}}, "warnings": "The compound is in the lowest of the ordered structures that were tried, which isn't always the one that is known, and it may form only when hot or under pressure. Most measured compounds of Cu, Ni, Fe and Co give out more heat than is calculated, so a positive heat needn't mean that one doesn't form. The rivals are the elements and a list of binary compounds, calculated in the same way, with no solid solutions or ternary compounds. Phonons aren't tested.", "volume_change_on_forming_from_the_solid_elements_percent": -8.69, "heat_of_formation_kJ_per_mole_of_atoms": -47.95, "energy_above_its_rivals_kJ_per_mole_of_atoms": 4.85, "rivals_lowest_mixture_by_shares_of_the_atoms": {"Ni": 0.1, "PtIn2": 0.9}, "largest_move_of_an_atom_on_relaxing_angstrom": 0.11, "largest_strain_of_the_cells_shape_percent": 0.5, "passes_the_test_of_stability": true, "test_of_stability": "On relaxing, no atom moves by over 0.6 Å and the cell's shape strains by at most 12%. The crystal also lies at most 5 kJ for each mole of atoms above its rivals, or, if the compound without additives already lies above its own rivals, at most 5 kJ more than that.", "volume_cubic_angstrom_per_atom": 19.543, "density_g_per_cm3": 11.325, "structure_before_relaxing": {"cell_angstrom": [[7.1311, 0.0, 0.0], [-1.4147, 6.9894, 0.0], [-2.8582, -3.4947, 7.8196]], "symbols": ["In", "In", "In", "Ni", "Ni", "In", "In", "In", "Pt", "Pt", "In", "In", "In", "Pt", "Pt", "In", "In", "In", "Pt", "Pt"], "fractional_positions": [[-0.0, -0.0, 0.75], [0.50716, 0.15951, 0.91667], [0.49284, 0.84049, 0.08333], [0.75004, 0.91662, 0.91667], [0.24996, 0.08338, 0.08333], [0.0, 0.0, 0.25], [0.50716, 0.15951, 0.41667], [0.49284, 0.84049, 0.58333], [0.75004, 0.91662, 0.41667], [0.24996, 0.08338, 0.58333], [0.5, 0.5, 0.75], [0.00716, 0.65951, 0.91667], [0.99284, 0.34049, 0.08333], [0.25004, 0.41662, 0.91667], [0.74996, 0.58338, 0.08333], [0.5, 0.5, 0.25], [0.00716, 0.65951, 0.41667], [0.99284, 0.34049, 0.58333], [0.25004, 0.41662, 0.41667], [0.74996, 0.58338, 0.58333]]}, "structure_after_relaxing": {"cell_angstrom": [[7.127, 0.0305, 0.0021], [-1.3839, 6.984, 0.0022], [-2.8692, -3.5044, 7.8438]], "symbols": ["In", "In", "In", "Ni", "Ni", "In", "In", "In", "Pt", "Pt", "In", "In", "In", "Pt", "Pt", "In", "In", "In", "Pt", "Pt"], "fractional_positions": [[0.00158, 0.00024, 0.75772], [0.51144, 0.15038, 0.91993], [0.48856, 0.84962, 0.08007], [0.761, 0.90704, 0.91769], [0.239, 0.09296, 0.08231], [-0.00158, -0.00024, 0.24228], [0.50154, 0.15403, 0.40883], [0.49846, 0.84597, 0.59117], [0.75336, 0.91421, 0.41584], [0.24664, 0.08579, 0.58416], [0.50242, 0.50463, 0.75225], [0.01435, 0.67036, 0.92305], [0.98565, 0.32964, 0.07695], [0.25314, 0.41226, 0.91809], [0.74686, 0.58774, 0.08191], [0.49758, 0.49537, 0.24775], [0.00961, 0.6588, 0.41521], [0.99039, 0.3412, 0.58479], [0.25185, 0.41029, 0.41369], [0.74815, 0.58971, 0.58631]]}, "additives_sites": "One ordered arrangement, the lowest that the learned potential PET-MAD found on relaxing candidates. It also gave the starting volume.", "unused_percentage": "Where the design's additive is \"none\", nothing is added, and the percentage beside it has no effect.", "run_times": ["search of arrangements with the learned potential PET-MAD (20 atoms): 24 s on 16 vCPUs (AMD EPYC).", "r²SCAN relaxation of the cell, 2 runs (20 atoms): 565 to 576 s each on 16 vCPUs (Intel Xeon).", "r²SCAN bands in the DFT code (20 atoms): 109 s on 16 vCPUs (Intel Xeon)."]}